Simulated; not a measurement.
{"formula": "ZrRhIrAl", "space_group": "F-43m", "property": "relaxed structure and formation energy", "method": {"name": "r²SCAN", "program": "our DFT code", "known_error": "On alloys and other crystals with few anions or none in our tests, it missed measured formation enthalpies by 0.05 eV per atom and volumes by 1.5% on average. Its competing phases and elements may have used any of our builds. Put on one zero, their energies agreed within 0.13 meV per atom in nine of ten, but about one magnetic run in fifty ended in another state."}, "notes": ["A learned potential took the relaxation's first steps, and DFT finished it. No distortion of lower symmetry was looked for, except any that an order of spins or orbitals brings, so the crystal may be unstable against one.", "The values with spin–orbit coupling rest on a further run, with no atom moved and the spins started along c. All the others leave it out. In our tests on six compounds, our DFT code and VASP differed by 0.01 eV per atom on average in the coupling's effect on the formation energy.", "The hull is built from a list of measured and predicted phases of these elements, in the same method. Most of those were relaxed by a learned potential and then loosely by DFT, which in a few left the potential's cell as it was.", "In our tests the cohesive energies of 22 transition metals missed by 0.4 eV per atom on average, and a compound carries its elements' errors in proportion.", "The states at the Fermi level are averaged over about 0.1 eV.", "The formation energy is relative to ω-Zr (lower in r²SCAN than its usual form), fcc Rh, fcc Ir and fcc Al.", "Our list of phases has no other structure of this formula, so none was compared."], "caution": "Some of these results are doubtful; see the notes after them.", "structure": {"cell": {"a": 6.317}, "sites": [["Zr", "4a", 0, 0, 0], ["Rh", "4c", 0.25, 0.25, 0.25], ["Ir", "4d", 0.75, 0.75, 0.75], ["Al", "4b", 0.5, 0.5, 0.5]], "relaxed_in": "r²SCAN", "before_relaxation": {"source": "a calculated one from the Alexandria database", "space_group": "F-43m", "cell": {"a": 6.363}, "sites": [["Zr", "4a", 0, 0, 0], ["Rh", "4c", 0.25, 0.25, 0.25], ["Ir", "4d", 0.75, 0.75, 0.75], ["Al", "4b", 0.5, 0.5, 0.5]]}}, "values": {"formation_energy_eV_per_atom": -1.003, "energy_above_hull_meV_per_atom": 66, "cohesive_energy_eV_per_atom": 6.46, "band_gap_eV": 0.0, "states_at_fermi_level_per_eV_per_atom": 0.65, "unenhanced_sommerfeld_coefficient_mJ_per_K2_per_mol_of_atoms": 1.54, "density_g_per_cm3": 10.89, "volume_Å3_per_atom": 15.75, "magnetic_order": "ferromagnetic", "kind_of_order_is_decided_in_this_method": false, "net_moment_μB_per_formula_unit": 0.42, "formation_energy_with_spin_orbit_eV_per_atom": -0.992, "band_gap_with_spin_orbit_eV": 0.0, "states_at_fermi_level_with_spin_orbit_per_eV_per_atom": 0.66, "dimensions_of_bonding": 3, "is_polar": false, "nearest_neighbours_Å": {"Rh–Al": 2.74, "Zr–Ir": 2.74, "Zr–Rh": 2.74}, "neighbours": {"Zr": "4 Rh at 2.74 Å, 4 Ir at 2.74 Å and 6 Al at 3.16 Å", "Rh": "4 Al at 2.74 Å, 4 Zr at 2.74 Å and 6 Ir at 3.16 Å", "Ir": "4 Zr at 2.74 Å, 4 Al at 2.74 Å and 6 Rh at 3.16 Å", "Al": "4 Rh at 2.74 Å, 4 Ir at 2.74 Å and 6 Zr at 3.16 Å"}, "lowest_mixture_of_other_formulas": [{"formula": "RhAl", "space_group": "Pm-3m", "share_of_atoms": 0.5, "formation_energy_eV_per_atom": -1.167, "structure_is_from": "the Materials Project"}, {"formula": "ZrIr", "space_group": "Cmcm", "share_of_atoms": 0.5, "formation_energy_eV_per_atom": -0.972, "structure_is_from": "the Materials Project"}], "energy_above_that_mixture_meV_per_atom": 66}, "notes_on_the_results": {"notes": ["The magnetic order is undecided, since the lowest states are too close to rank with confidence. DFT often gives a metal weak moments that the real one lacks, so this one's may not be real."]}, "run_times": {"relaxation_and_ground_state": ["The learned potential PET-MAD, first guess at the structure, which DFT may not use (4 atoms): 13 s on 4 vCPUs (AMD EPYC).", "Our DFT code, r²SCAN single point, 14 runs: from 5 s (4 atoms, 8×8×8 k-mesh, light settings) to 64 s (16 atoms, 128 k-points, spin-polarised, light settings) on 4 vCPUs (Intel Xeon), summing to 4.3 min.", "Our DFT code, r²SCAN single point, 4 runs (8 atoms, 1,728 k-points, spin-polarised): 38 to 48 s each on 16 vCPUs (Intel Xeon), summing to 2.9 min.", "Our DFT code, r²SCAN relaxation, 3 runs (4 atoms): from 10 s (9×9×9 k-mesh, 5 steps) to 26 s (15×15×15 k-mesh, 3 steps) on 4 vCPUs (Intel Xeon), summing to 54 s.", "Our DFT code, r²SCAN relaxation, 3 runs (4 atoms, spin-polarised): from 12 s (3,456 k-points, 2 steps) to 30 s (3,456 k-points, 4 steps) on 16 vCPUs (Intel Xeon), summing to 64 s.", "Our DFT code, r²SCAN single point (8 atoms, 256 k-points, spin-polarised, light settings): 57 s on 4 vCPUs (Intel Xeon).", "Our DFT code, r²SCAN single point with band energies (4 atoms, 3,456 k-points, bands at 132 k-points, spin-polarised): 46 s on 4 vCPUs (Intel Xeon).", "Our DFT code, r²SCAN single point with density of states (4 atoms, 13×13×13 k-mesh, spin-polarised): 26 s on 4 vCPUs (Intel Xeon).", "Our DFT code, r²SCAN+SOC single point with density of states (4 atoms, 13×13×13 k-mesh): 31 s on 16 vCPUs (Intel Xeon).", "Together these used 1.7 vCPU-hours."]}}